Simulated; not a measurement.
{"material": "P-3m1 Mg(OH)₂(0001) on I4/mmm WSi₂(001)", "what": "A dielectric film's permittivity, and the inverse capacitance of its ideal interface, calculated in r²SCAN+rVV10", "check_against_measurements": "The interface capacitance from this method failed its check against measurements, so it is only an ideal, abrupt interface's and shouldn't be taken for a real device's. On six measured capacitors it did worse than guessing, being about 60 m²/F too low for two of amorphous Al₂O₃, for which sapphire stood in, and from 7 too low to 9 too high for the others. The permittivities were far better than guessing, but also missed the bars that were set beforehand: the static one through a few crystals with soft modes, and the electronic one narrowly.", "cell": {"method": "Both lattices are from r²SCAN+rVV10 in VASP, and the electrode is strained to fit the film. This is the pair's smallest fit, whose faces needn't be those that would grow. The learned potential PET-MAD, with D3's dispersion, relaxed 32 placings and chose the endings and how the two lie. r²SCAN+rVV10 in our DFT code then relaxed the stack to 0.01 eV/Å, within any symmetry that it nearly had, and with the electrode's last 3 Å held where that potential left it. The DFT runs have no spin. It wasn't searched for unstable modes, and nothing tests whether the two would react.", "film": {"bulk_lattice_lengths_A": [3.12, 3.12, 4.574], "atoms": 150, "thickness_between_outer_atoms_A": 22.5, "plane_at_the_interface_before_relaxing": "6 H"}, "electrode": {"bulk_lattice_lengths_A": [3.204, 3.204, 7.795], "atoms": 45, "thickness_between_outer_atoms_A": 10.3, "plane_at_the_interface_before_relaxing": "5 Si", "strain_in_the_plane": "+1.2% and −2.6%"}, "shortest_distance_across": "2.51 Å, from the electrode's Si to the film's H"}, "definitions": "The permittivity is along the film's normal. For a film of thickness t, 1/C per area is t/(ε ε₀) plus this one interface's inverse capacitance, and a capacitor's other interface adds its own. t counts from where the film would begin if all its atoms had the density of its middle, and each Å by which that plane is moved into the film adds 11.29/ε m²/F. A negative value only means that the film acts thinner than t. The added oxide thickness is the same quantity in Å of SiO₂. The electrode's imperfect screening is included. A small part of that, the Fermi level's rise within its bands, was worked out from its levels outside the program. Here t counts from 1.97 Å above the electrode's highest atom. Our DFT code's own output counts t from the input's dielectric_boundary, midway between the two sides, and lacks that small part, so it prints another value.", "with_relaxed_ions": {"method": "r²SCAN+rVV10, on 8×2 k-points with 0.15 eV of Gaussian smearing. A charged sheet over the film draws in 3×10¹² electrons per cm², and the values come from a straight line through the potential's change in the film. The ions relax in its field, at 0 K, with the film free along its normal and in shear but clamped in its plane. Constant forces cancel those that the first relaxation left.", "program": "Our DFT code (PAW, 500 eV)", "known_error": "The permittivity was a median of 4% from measurements at room temperature, on 39 crystals, but four of the five measured above 30 came out 18 to 110% too high. The inverse capacitance failed its check, and in trials on about 40 stacks a thicker film, a tighter relaxation or an electrode's finer k-mesh moved it by up to 0.8 m²/F, but for one that then fell into another structure.", "errors_from_the_lines_bend_and_any_leak_alone": {"permittivity": 0.004, "inverse_capacitance_m2_per_F": 0.03}, "static_permittivity": 4.05, "inverse_interface_capacitance_m2_per_F": 0.0, "added_oxide_thickness_A": 0.0}, "with_frozen_ions": {"method": "r²SCAN+rVV10, on 8×2 k-points with 0.15 eV of Gaussian smearing. A charged sheet over the film draws in 3×10¹² electrons per cm², and the values come from a straight line through the potential's change in the film. The ions are frozen.", "program": "Our DFT code (PAW, 500 eV)", "known_error": "The permittivity was 5% too high on average, against 36 measured crystals. This inverse capacitance wasn't compared with measurements. A k-mesh twice as fine moved it by up to 0.3 m²/F on ten electrodes. VASP repeated it within 0.5 on five of the six stacks that had a value in both codes.", "errors_from_the_lines_bend_and_any_leak_alone": {"permittivity": 0.0007, "inverse_capacitance_m2_per_F": 0.02}, "electronic_permittivity": 2.55, "inverse_interface_capacitance_m2_per_F": 3.1, "added_oxide_thickness_A": 1.1}, "bulk_crystal": {"method": "The dielectric response of the film's bulk crystal in r²SCAN+rVV10, along the film's normal, at 0 K and in a fixed cell", "program": "our DFT code", "known_error": "Against measurements, the electronic value was 5% too high on average (41 crystals). The static one was a median of 5% off (43), but up to 60% too high where a mode is soft, and over three times too high in rutile.", "pressure_at_this_lattice_GPa": 1.1, "static_permittivity": 4.1, "electronic_permittivity": 2.56}, "structure": {"about": "As relaxed above. The first 150 atoms are the film's.", "cell_in_the_plane_A": [[3.12, 0.0], [0.0, 16.211]], "symbols": "H O Mg O H H O Mg O H H O Mg O H H O Mg O H H O Mg O H H O Mg O H H O Mg O H H O Mg O H H O Mg O H H O Mg O H H O Mg O H H O Mg O H H O Mg O H H O Mg O H H O Mg O H H O Mg O H H O Mg O H H O Mg O H H O Mg O H H O Mg O H H O Mg O H H O Mg O H H O Mg O H H O Mg O H H O Mg O H H O Mg O H H O Mg O H H O Mg O H H O Mg O H H O Mg O H Si W Si Si W Si Si W Si Si W Si Si W Si Si W Si Si W Si Si W Si Si W Si Si W Si Si W Si Si W Si Si W Si Si W Si Si W Si", "positions_A": "1.46 0.85 41.07; 1.46 0.85 40.12; -0.10 16.16 39.09; -0.10 1.75 38.04; -0.10 1.75 37.08; 1.46 0.85 36.46; 1.46 0.85 35.50; -0.10 -0.05 34.46; -0.10 1.75 33.42; -0.10 1.75 32.46; 1.46 0.85 31.84; 1.46 0.85 30.88; -0.10 -0.05 29.84; -0.10 1.75 28.80; -0.10 1.75 27.83; 1.46 0.85 27.21; 1.46 0.85 26.25; -0.10 -0.05 25.21; -0.10 1.75 24.16; 3.01 1.74 23.20; 1.45 0.84 22.54; 1.46 0.85 21.58; -0.10 16.16 20.54; 3.02 1.76 19.52; 2.96 1.78 18.56; -0.10 3.55 41.07; -0.10 3.55 40.12; 1.46 2.65 39.08; 1.46 4.45 38.04; 1.46 4.45 37.08; 3.02 3.55 36.46; 3.02 3.55 35.50; 1.46 2.65 34.46; 1.46 4.45 33.42; 1.46 4.45 32.46; 3.02 3.55 31.84; 3.02 3.55 30.88; 1.46 2.65 29.84; 1.46 4.45 28.80; 1.46 4.45 27.84; 3.02 3.54 27.21; 3.02 3.55 26.25; 1.46 2.65 25.20; 1.46 4.45 24.17; 1.47 4.45 23.21; -0.09 3.52 22.57; -0.10 3.54 21.61; 1.46 2.66 20.55; 1.46 4.48 19.56; 1.53 4.58 18.61; 1.46 6.26 41.07; 1.46 6.26 40.12; -0.10 5.35 39.08; -0.10 7.16 38.04; -0.10 7.16 37.08; 1.46 6.25 36.46; 1.46 6.25 35.50; -0.10 5.35 34.46; -0.10 7.16 33.42; -0.10 7.15 32.46; 1.46 6.25 31.84; 1.46 6.25 30.88; -0.10 5.35 29.84; -0.10 7.16 28.80; -0.10 7.15 27.84; 1.46 6.24 27.23; 1.46 6.25 26.27; -0.10 5.35 25.22; -0.10 7.16 24.20; 3.01 7.16 23.23; 1.45 6.24 22.63; 1.46 6.25 21.67; -0.10 5.36 20.61; 3.02 7.18 19.63; 2.96 7.24 18.67; -0.10 8.96 41.07; -0.10 8.96 40.12; 1.46 8.06 39.08; 1.46 9.86 38.04; 1.46 9.86 37.08; -0.10 8.96 36.46; -0.10 8.96 35.50; 1.46 8.06 34.46; 1.46 9.86 33.42; 1.46 9.86 32.46; -0.10 8.96 31.84; -0.10 8.96 30.88; 1.46 8.06 29.84; 1.46 9.86 28.80; 1.46 9.86 27.84; -0.10 8.95 27.24; -0.10 8.96 26.28; 1.46 8.05 25.24; 1.46 9.86 24.20; 1.47 9.87 23.24; -0.09 8.97 22.67; -0.10 8.96 21.71; 1.46 8.06 20.67; 1.47 9.85 19.64; 1.52 9.83 18.68; 1.46 11.66 41.07; 1.46 11.66 40.12; -0.10 10.76 39.08; -0.10 12.56 38.04; -0.10 12.56 37.08; 1.46 11.66 36.46; 1.46 11.66 35.50; -0.10 10.76 34.46; -0.10 12.56 33.42; -0.10 12.56 32.46; 1.46 11.66 31.84; 1.46 11.66 30.88; -0.10 10.76 29.84; -0.10 12.56 28.80; -0.10 12.56 27.84; 1.46 11.67 27.24; 1.46 11.67 26.27; -0.10 10.76 25.24; -0.10 12.56 24.19; 3.01 12.57 23.23; 1.45 11.69 22.64; 1.46 11.67 21.68; -0.09 10.75 20.66; 3.01 12.53 19.59; 2.95 12.44 18.63; -0.10 14.36 41.07; -0.10 14.36 40.12; 1.46 13.46 39.09; 1.46 15.26 38.04; 1.46 15.26 37.08; -0.10 14.36 36.46; -0.10 14.36 35.50; 1.46 13.46 34.46; 1.46 15.26 33.42; 1.46 15.26 32.46; -0.10 14.36 31.84; -0.10 14.36 30.88; 1.46 13.46 29.84; 1.46 15.26 28.80; 1.46 15.26 27.84; -0.10 14.37 27.22; -0.10 14.37 26.26; 1.46 13.46 25.22; 1.46 15.26 24.17; 1.47 15.25 23.21; -0.09 14.38 22.58; 3.02 14.37 21.61; 1.46 13.45 20.59; 1.47 15.24 19.53; 1.53 15.16 18.57; 0.70 0.27 6.00; 2.25 1.90 7.30; 0.69 0.27 8.55; 2.25 1.90 9.86; 0.69 0.27 11.17; 2.25 1.90 12.48; 0.69 0.28 13.78; 2.25 1.90 15.05; 0.69 0.28 16.33; 0.70 13.24 6.00; 2.25 14.86 7.30; 0.69 13.24 8.55; 2.25 14.86 9.86; 0.69 13.24 11.17; 2.25 14.86 12.48; 0.69 13.24 13.78; 2.25 14.87 15.05; 0.70 13.25 16.33; 0.70 10.00 6.00; 2.25 11.62 7.30; 0.69 10.00 8.55; 2.25 11.62 9.86; 0.69 10.00 11.17; 2.25 11.62 12.48; 0.69 10.00 13.78; 2.25 11.62 15.05; 0.68 10.00 16.33; 0.70 6.76 6.00; 2.25 8.38 7.30; 0.69 6.76 8.55; 2.25 8.38 9.86; 0.69 6.76 11.17; 2.25 8.38 12.48; 0.69 6.76 13.78; 2.25 8.38 15.05; 0.70 6.75 16.33; 0.70 3.52 6.00; 2.25 5.14 7.30; 0.69 3.52 8.55; 2.25 5.14 9.86; 0.69 3.52 11.17; 2.25 5.14 12.48; 0.69 3.52 13.78; 2.25 5.14 15.05; 0.69 3.51 16.33"}, "run_times": ["structure search with the learned potential PET-MAD and D3 (195 atoms): 730 s on 16 vCPUs (AMD EPYC).", "r²SCAN+rVV10 relaxation of the stack in our DFT code (195 atoms): 254 s on 32 vCPUs (AMD EPYC).", "r²SCAN+rVV10 gating of the stack with frozen ions in our DFT code (195 atoms): 689 s on 16 vCPUs (AMD EPYC).", "r²SCAN+rVV10 gating of the stack with relaxed ions in our DFT code (195 atoms): 1,608 s on 32 vCPUs (AMD EPYC).", "r²SCAN+rVV10 dielectric response of the bulk crystal in our DFT code (5 atoms): 28 s on 16 vCPUs (AMD EPYC)."]}